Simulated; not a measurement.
{"formula": "Mg5In2Sn4", "space_group": "P2/m", "property": "band gap", "method": {"name": "HSE06, without phonons or spin–orbit coupling", "program": "dft", "known_error": "In our tests HSE06 closed several narrow gaps, of up to 0.3 eV, and an optical one of 0.75 eV. A zero can also be false where the real crystal has a lower symmetry."}, "notes": ["The remaining notes are on the crystal's structure and ground state.", "r²SCAN puts grey tin, the reference for Sn, about 0.1 eV per atom too far below white tin, the metal (against the real difference in Mehl et al., arXiv:2010.07168). So a metal's formation energy can be about 0.1 eV too high for each Sn atom, as our fit to measured intermetallics also finds, with a wide scatter. That changes its energy above the hull only where elemental Sn is a competing phase."], "structure": {"cell": {"a": 8.843, "b": 3.378, "c": 9.377, "beta": 100.73}, "sites": [["Mg", "1a", 0, 0, 0], ["Mg", "2m", 0.0292, 0, 0.6641], ["Mg", "2m", 0.474, 0, 0.1664], ["In", "2m", 0.3219, 0, 0.5237], ["Sn", "2n", 0.2169, 0.5, 0.2278], ["Sn", "2n", 0.2567, 0.5, 0.8823]], "relaxed_in": "r²SCAN", "starting_structure": "a calculated one from the Alexandria database"}, "values": {"band_gap_eV": 0.0, "band_gap_with_spin_orbit_eV": null}, "ground_state": {"method": "r²SCAN", "program": "dft", "energy_above_hull_meV_per_atom": 169, "band_gap_eV": 0.0, "band_gap_with_spin_orbit_eV": 0.0, "magnetic_order": "none"}, "notes_on_the_results": {"notes": ["HSE06 with spin–orbit coupling wasn't run, since so plain a metal would have no gap with it either."]}, "run_times": {"this_property": ["HSE06 single point with band energies (11 atoms, 70 k-points, bands at 14 k-points): 44 s on 16 vCPUs (Intel Xeon)."]}}